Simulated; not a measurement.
{"material": "amorphous Nb₃₅Ti₇Te₅₈ oxide", "nominal_atomic_percent": {"Nb": 11.02, "O": 68.5, "Te": 18.27, "Ti": 2.2}, "how_its_cells_were_made": "The learned potential PET-MAD-S 1.6 cooled 6 melts of about 100 atoms (starting temperature 3100 to 3800 K) at 69 to 83 K/ps, with its pressure corrected to DFT's, to 45% of their starting temperature, and then to 300 K in a few ps. VASP, in r²SCAN+rVV10 without spin, then relaxed each glass's atoms and volume at 0 K. Springs kept the hot anions from pairing. So fast a quench leaves more disorder than a real glass has, and the composition may really crystallise or unmix.", "cell": "Number 4 of 6. One cell's values scatter about the glass's.", "atoms_in_the_cell": {"Nb": 10, "O": 67, "Te": 18, "Ti": 3}, "structure": {"method": "A learned potential's quench, last relaxed in r²SCAN+rVV10 by our DFT code.", "cubic_cell_side_angstrom": 11.225, "positions_angstrom": {"Nb": [[7.9, 1.54, 10.63], [7.91, 9.41, 4.04], [4.73, 9.55, 7.23], [1.9, 2.21, 3.05], [4.82, 5.39, 10.2], [11.07, 2.65, 9.2], [4.87, 1.84, 8.38], [7.19, 9.71, 0.77], [6.57, 2.75, 4.87], [2.09, 0.91, 10.75]], "O": [[0.03, 0.67, 0.31], [1.46, 2.82, 4.99], [3.78, 1.36, 9.93], [8.17, 1.99, 4.16], [7.59, 10.87, 5.23], [8.27, 8.17, 5.53], [6.39, 8.2, 3.98], [6.71, 0.38, 0.4], [1.95, 6.02, 1.98], [9.46, 1.57, 9.49], [9.86, 9.57, 4.25], [2.29, 9.82, 2.49], [10.31, 3.81, 10.74], [3.42, 9.3, 6.02], [11.15, 2.24, 7.14], [4.52, 5.71, 2.53], [0.67, 4.3, 8.49], [5.8, 7.96, 6.74], [10.5, 9.3, 0.47], [10.2, 6.19, 0.64], [8.46, 2.39, 1.1], [4.59, 10.19, 4.09], [9.86, 8.25, 9.26], [5.46, 1.5, 3.85], [8.53, 10.59, 10.43], [0.22, 8.0, 2.41], [6.61, 10.25, 7.61], [1.03, 3.62, 1.9], [9.21, 0.2, 2.11], [3.04, 5.62, 9.05], [11.17, 1.52, 2.99], [5.63, 2.37, 6.55], [6.1, 6.27, 9.28], [9.57, 4.0, 7.94], [8.12, 6.25, 7.33], [0.98, 1.1, 9.09], [1.69, 5.43, 6.53], [6.21, 9.19, 10.2], [2.5, 0.62, 4.06], [3.39, 3.4, 3.2], [4.27, 0.23, 7.54], [2.08, 10.36, 10.71], [5.89, 4.94, 0.48], [4.15, 7.12, 10.96], [5.49, 9.15, 1.31], [1.02, 9.78, 5.14], [3.44, 4.3, 0.39], [7.62, 4.02, 5.93], [9.69, 3.92, 3.02], [6.51, 1.41, 9.14], [0.01, 7.11, 5.12], [8.08, 7.91, 0.07], [8.62, 5.78, 9.76], [6.12, 4.07, 3.64], [4.55, 6.26, 5.2], [1.37, 2.94, 10.55], [2.91, 7.77, 3.5], [9.31, 6.59, 3.16], [8.37, 8.88, 2.17], [9.41, 10.42, 7.52], [2.47, 1.34, 1.45], [4.83, 3.79, 8.94], [6.87, 10.66, 2.73], [3.99, 8.79, 8.75], [10.33, 4.67, 5.54], [7.65, 3.41, 10.24], [2.84, 2.79, 7.49]], "Te": [[10.28, 10.01, 9.88], [4.38, 8.98, 10.68], [7.94, 0.19, 7.04], [7.73, 4.47, 7.78], [5.08, 0.07, 2.69], [8.78, 4.66, 0.15], [10.99, 5.42, 7.22], [1.99, 8.01, 1.76], [10.69, 5.42, 3.76], [7.93, 7.56, 9.36], [1.55, 1.66, 6.46], [6.65, 6.95, 5.41], [3.28, 4.78, 7.4], [4.93, 3.92, 1.96], [3.21, 5.89, 3.94], [11.02, 10.94, 1.92], [10.74, 8.8, 5.74], [1.52, 4.62, 0.39]], "Ti": [[9.79, 7.64, 1.54], [9.3, 2.13, 2.75], [2.68, 10.0, 4.3]]}}, "density": {"method": "The volume that VASP's r²SCAN+rVV10 gave after the learned potential's quench.", "known_error": "It was 4% from the measured density (root mean square) in 45 oxide glasses and dense films.", "g_per_cm3": 5.21}, "thermal_conductivity": {"method": "Calculated by the harmonic theory of Allen and Feldman, in r²SCAN+rVV10 without spin, by our plane-wave PAW DFT code. That relaxed the cell's atoms again at its volume, to 0.003 eV/Å, and found its force constants by perturbation theory, at 500 eV and Γ. They were interpolated to 4×4×4 wavevectors, with the long-ranged forces of the Born charges. A mode's diffusivity sums its couplings to the others by the heat flux, and we gave that sum's delta function a Gaussian's standard deviation of 1.1 meV, which is four spacings of the lower half of the modes. The modes have Bose–Einstein statistics, and the structure is frozen at every temperature. Anharmonicity, the long free paths of sound waves, any electrons' heat and a film's interfaces are left out.", "known_error": "It usually reads low, and it failed its check on films. For about 55 bulk oxide glasses at room temperature, it gave a median 0.8 of the measured value, and 0.65 to 1.1 for eight in ten. About a quarter of those were measured as diffusivities, which we multiplied by our own heat capacities. For 19 oxide and nitride films the median was 0.8 too, but that range was 0.5 to 1.6, and it predicted the changes between one laboratory's films no better than assuming none. In–Zn and In–Ga–Zn oxides read 0.45 to 0.75, and no oxide of Hf or Zr could be checked. Other temperatures are nearly unchecked, and the cold values can be much lower still, as Si₃N₄'s was at 100 K.", "cautions": ["Some of these results are doubtful; see the notes after them."], "at_300_k_w_per_m_k": 0.692, "along_x_y_and_z_at_300_k_w_per_m_k": [0.628, 0.701, 0.746], "by_temperature_w_per_m_k": {"100 K": 0.37, "150 K": 0.496, "200 K": 0.585, "250 K": 0.647, "300 K": 0.692, "400 K": 0.748, "500 K": 0.78, "600 K": 0.8}, "notes_on_the_results": {"cautions": ["In this cell, some interpolated modes away from Γ are imaginary, and are left out."]}}, "dielectric_response": {"method": "Perturbation theory in r²SCAN+rVV10 by our DFT code, on a shifted 2×2×2 mesh, with the ions' part from the harmonic modes at Γ. One soft mode can dominate that part in a cell.", "known_error": "These weren't themselves checked against measurements. In 356 oxide cells both constants were a median 2% above those of a method in VASP, whose static constant erred by about 25% against measured oxides. That one was 1.6 to 1.8 times too high for five of nine films with much La or Zr, and only 0.4 to 0.6 of the four highest measured constants, those of Nb₂O₅, SrTa₂O₆, LaLuO₃ and a bismuth borate.", "electronic_dielectric_constant": 4.96, "static_dielectric_constant": 59.7, "mean_born_charges_e": {"Nb": 6.58, "O": -2.45, "Te": 4.53, "Ti": 5.54}}, "run_times": ["r²SCAN+rVV10 relaxation, perturbation theory with a field and Allen–Feldman sums in our DFT code (98 atoms): 634 s on 16 vCPUs (AMD EPYC)."]}